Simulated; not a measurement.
{"formula": "BaAgCuF6", "space_group": "C2", "property": "orbital make-up of the electronic states", "method": {"name": "r²SCAN+U (U = 3 eV on Cu), with Löwdin's projections of the states", "program": "our DFT code", "known_error": "In our tests on eleven compounds of Cr to Ni, VASP's U, which acts on other orbitals than our DFT code's, gave the d states 1 to 9 points more of the valence edge, in one made the lowest empty state another band's, and moved the d states' centre up by up to 0.4 eV and the anion's p down by up to 0.6 in the five where those were compared, while another choice of orbitals often changes a share by 10 to 60% of itself."}, "notes": ["Our DFT code projects the states on free atoms' orbitals, made orthogonal by Löwdin's method, and our own script averages over energy, so counts and shares are approximate.", "A shell's centre is the mean energy of the middle 80% of its filled states, over all its element's atoms, and its marks are the means around their 10% and 90% points. Its count includes its share of the bonds, so a formally empty shell has one too.", "What a shell has below the lowest energy that is counted, as in the 2s bands of N, O and F, is left out, so its count can be short.", "Energies are from the valence-band top, and states are counted down to −12 eV, or −17 for Ba 5p. A shell may have gaps between its marks, so its centre is a mean and needn't be a level. Weight in a distant band can pull a mark far out, and the centre too.", "The U lowers the filled states of the shell that it acts on and raises the empty ones, so these figures depend on its size.", "The shares of the highest filled and the lowest empty state are means over any states that are degenerate with them. Those within 0.3 eV can differ, since a flatter band nearby can outweigh that state.", "The rest of the states lies in shells that aren't named, such as most elements' outer s, or in no orbital, as between the atoms. Most metals' empty p shells aren't projected on, so their neighbours' counts and shares take in part of that weight.", "The empty d shell of Ba is projected on for the shares, and not for the counts.", "The d shell of Ba is wide enough to take in part of the neighbours' states, so its weight in the filled states can be too high.", "These states are calculated without spin–orbit coupling, which would split Ba 5p.", "The remaining notes are on the crystal's structure and ground state.", "r²SCAN+U can choose the wrong magnetic order, or give one to a crystal that really has none.", "Where Cu is beyond divalent, the gap and the moments can be false: r²SCAN with a U gave both to LaCuO₃, whose films are paramagnetic metals (Wang et al., arXiv:2504.07369, 2025).", "With a U, an order of the d orbitals can distort a crystal far more than it really does."], "caution": "The crystal's structure or ground state is in some doubt; see the notes after the results.", "structure": {"cell": {"a": 5.683, "b": 9.04, "c": 5.676, "beta": 92.82}, "sites": [["Ag", "2a", 0, 0, 0], ["Ba", "2b", 0, 0.3222, 0.5], ["Cu", "2a", 0, 0.6372, 0], ["F", "4c", 0.1692, 0.781, 0.1772], ["F", "4c", 0.1861, 0.4894, 0.1735], ["F", "4c", 0.2222, 0.0963, 0.2883]], "relaxed_in": "r²SCAN+U (U = 3 eV on Cu)", "starting_structure": "a calculated one from the Alexandria database"}, "values": {"filled_shells": {"Ag 4d": {"electrons_per_atom": 9.3, "centre_eV": -2.21, "lower_mark_eV": -4.6, "upper_mark_eV": -0.3}, "Ba 5p": {"electrons_per_atom": 6.0, "centre_eV": -9.82, "lower_mark_eV": -9.9, "upper_mark_eV": -8.7}, "Cu 3d": {"electrons_per_atom": 9.1, "centre_eV": -2.82, "lower_mark_eV": -5.3, "upper_mark_eV": -0.8}, "F 2p": {"electrons_per_atom": 5.7, "centre_eV": -2.74, "lower_mark_eV": -4.8, "upper_mark_eV": -0.9}}, "shares_within_0.3_eV_of_the_valence_band_top_percent": {"F 2p": 48, "Ag 4d": 33, "Cu 3d": 17, "Ba 5d": 1, "the rest": 2}, "shares_within_0.3_eV_of_the_conduction_band_bottom_percent": {"Ag 4d": 59, "F 2p": 37, "Ba 5d": 1, "Cu 3d": 1, "the rest": 2}, "shares_of_the_highest_filled_state_percent": {"Ag 4d": 50, "F 2p": 47, "Cu 3d": 1, "the rest": 1}, "shares_of_the_lowest_empty_state_percent": {"Ag 4d": 60, "F 2p": 35, "Ba 5d": 1, "Cu 3d": 1, "the rest": 3}, "other_spins_edge_below_the_valence_band_top_eV": 0.21, "other_spins_edge_above_the_conduction_band_bottom_eV": 3.79, "top_and_bottom_have_opposite_spins": false}, "ground_state": {"method": "r²SCAN+U", "program": "our DFT code", "energy_above_hull_meV_per_atom": 76, "magnetic_order": "ferromagnetic", "kind_of_order_is_decided_in_this_method": false}, "notes_on_the_results": {"notes": ["The highest energy at which Ba 5p holds most of the states is −9.70 eV, and the next band begins 3.50 eV above that.", "The remaining notes are on the crystal's structure and ground state.", "The crystal's relaxation moved far from the starting structure.", "The crystal's relaxation began in space group P312 with 9 atoms in the primitive cell, and didn't keep that symmetry.", "The magnetic order is undecided, since the lowest states are too close to rank with confidence.", "The gap depends on the order: in r²SCAN+U and on the same k-points, another state, with opposed spins and no net moment, has a gap that is 0.07 eV wider.", "The electrons with a U may settle in several states, and this is the lowest that a search found in this cell.", "The crystal has moments on Ag, which has no U, and in our tests on such compounds the gap in r²SCAN+U was typically a third of HSE06's."]}, "run_times": {"this_property": ["Our DFT code, r²SCAN+U single point with density of states, 2 runs (9 atoms, 5×5×5 k-mesh, 1,440-point k-mesh for the density of states, spin-polarised): 70 to 78 s each on 16 vCPUs (AMD EPYC).", "Of these, the runs added for the analysis of the shells (methods run: r²SCAN+U) used 21 vCPU-minutes.", "Of these, the runs added for the analysis of the band edges (methods run: r²SCAN+U) used 19 vCPU-minutes.", "A calculation may also rest on runs that weren't added for it."]}}